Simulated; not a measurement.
{"material": "amorphous Sb₄₂As₁₁Se₄₇", "nominal_atomic_percent": {"As": 11.0, "Sb": 42.0, "Se": 47.0}, "how_its_cells_were_made": "A learned potential (a NEP) cooled 6 melts of about 100 atoms (starting temperature 1200 K) at 0.7 K/ps, under 0.3 GPa, and another, PET-MAD, annealed them. VASP, in r²SCAN+rVV10 without spin, then relaxed each glass's atoms and volume at 0 K. The melts were cooled under a load, which was chosen to bring six trial glasses near their measured densities. So fast a quench leaves more disorder than a real glass has, and the composition may really crystallise or unmix.", "cell": "Number 2 of 6. One cell's values scatter about the glass's.", "atoms_in_the_cell": {"As": 11, "Sb": 43, "Se": 48}, "structure": {"method": "A learned potential's quench, last relaxed in r²SCAN+rVV10 by our DFT code.", "cubic_cell_side_angstrom": 14.577, "positions_angstrom": {"As": [[2.2, 9.31, 11.64], [14.34, 4.65, 3.85], [13.41, 8.8, 9.09], [7.46, 0.2, 9.81], [13.45, 0.88, 2.79], [3.98, 11.12, 6.14], [2.68, 9.92, 7.87], [12.73, 2.79, 4.21], [11.37, 7.89, 8.01], [0.91, 2.05, 2.18], [10.73, 7.64, 12.73]], "Sb": [[11.36, 9.09, 5.55], [5.92, 2.36, 13.77], [4.38, 6.35, 3.27], [12.3, 11.99, 7.89], [1.97, 0.53, 0.27], [11.25, 13.56, 0.35], [10.38, 4.61, 3.48], [13.78, 7.05, 11.22], [4.52, 12.37, 2.75], [12.56, 5.52, 7.43], [8.73, 6.95, 2.86], [1.61, 11.88, 12.13], [9.91, 5.1, 13.04], [8.13, 2.72, 10.37], [7.88, 14.0, 12.34], [10.97, 11.31, 11.56], [9.92, 13.97, 9.2], [0.41, 7.11, 7.71], [9.05, 8.6, 9.94], [7.57, 2.3, 6.3], [6.25, 6.26, 11.96], [13.46, 12.68, 4.64], [5.77, 12.55, 7.64], [11.19, 2.31, 6.82], [8.47, 10.92, 2.63], [2.38, 3.85, 12.04], [1.6, 1.21, 10.96], [2.32, 1.0, 4.24], [4.64, 1.49, 8.54], [9.66, 13.54, 2.73], [1.85, 12.48, 7.98], [4.3, 9.71, 9.99], [6.54, 6.92, 7.84], [3.73, 8.97, 13.89], [2.96, 4.51, 6.65], [1.71, 9.99, 2.55], [13.97, 12.6, 0.73], [12.38, 7.32, 0.29], [6.59, 2.94, 3.55], [6.59, 12.11, 0.73], [12.95, 3.05, 11.91], [5.88, 9.4, 5.3], [8.75, 8.65, 14.18]], "Se": [[12.05, 1.44, 0.95], [7.71, 14.43, 1.19], [7.69, 5.63, 14.27], [5.49, 3.41, 11.45], [0.01, 0.75, 13.05], [2.73, 11.64, 0.85], [8.43, 6.09, 9.43], [8.93, 8.03, 5.23], [7.05, 11.69, 4.7], [11.24, 13.91, 11.49], [0.09, 3.09, 5.69], [14.06, 10.73, 6.38], [10.88, 8.45, 2.03], [14.19, 2.31, 9.8], [0.23, 12.57, 10.02], [10.32, 11.38, 6.28], [0.12, 4.55, 13.15], [4.54, 7.1, 9.58], [9.49, 4.31, 6.09], [7.18, 8.93, 12.03], [4.29, 0.38, 2.51], [8.91, 2.81, 2.38], [3.98, 13.16, 9.48], [11.51, 4.85, 0.55], [5.33, 3.99, 7.65], [3.2, 2.87, 14.37], [13.2, 14.24, 6.86], [6.69, 5.44, 4.31], [3.58, 3.55, 4.34], [1.35, 12.96, 4.09], [8.71, 1.91, 12.83], [2.25, 1.87, 7.88], [10.67, 2.1, 9.46], [7.37, 9.39, 8.13], [5.37, 0.21, 6.28], [13.95, 11.07, 13.21], [9.91, 11.07, 13.95], [12.09, 5.25, 10.38], [9.5, 0.57, 5.91], [4.19, 6.42, 13.54], [8.76, 11.62, 10.24], [12.96, 6.36, 4.78], [5.23, 8.87, 2.82], [1.3, 6.15, 9.96], [1.76, 8.07, 0.76], [13.68, 10.55, 2.28], [5.34, 14.51, 13.03], [3.49, 7.05, 5.56]]}}, "density": {"method": "The volume that VASP's r²SCAN+rVV10 gave after the learned potential's quench.", "known_error": "It was about 4% under the measured density in 32 chalcogenide glasses and films.", "g_per_cm3": 5.28}, "thermal_conductivity": {"method": "Calculated by the harmonic theory of Allen and Feldman, in r²SCAN+rVV10 without spin, by our plane-wave PAW DFT code. That relaxed the cell's atoms again at its volume, to 0.003 eV/Å, and found its force constants by perturbation theory, at 300 eV and Γ. They were interpolated to 4×4×4 wavevectors, with the long-ranged forces of the Born charges. A mode's diffusivity sums its couplings to the others by the heat flux, and we gave that sum's delta function a Gaussian's standard deviation of 0.33 meV, which is four spacings of the lower half of the modes. The modes have Bose–Einstein statistics, and the structure is frozen at every temperature. Anharmonicity, the long free paths of sound waves, any electrons' heat and a film's interfaces are left out.", "known_error": "It usually reads low, and it failed its check on changes. For about 35 chalcogenide glasses and films at room temperature, it gave a median of about 0.75 of the measured value, and 0.6 to 1.15 for eight in ten. Most bulk selenides read about 0.7, as did Ge₂Sb₂Te₅, the best-measured film, while one laboratory's films and two Te-rich glasses mostly read high. It followed the changes among bulk Ge–Ga–Se glasses, but among like tellurides it did worse than assuming none. Other temperatures are unchecked, and many such glasses soften or crystallise below 600 K.", "cautions": ["Some of these results are doubtful; see the notes after them."], "at_300_k_w_per_m_k": 0.17, "along_x_y_and_z_at_300_k_w_per_m_k": [0.164, 0.194, 0.153], "by_temperature_w_per_m_k": {"100 K": 0.155, "150 K": 0.164, "200 K": 0.167, "250 K": 0.169, "300 K": 0.17, "400 K": 0.171, "500 K": 0.172, "600 K": 0.172}, "notes_on_the_results": {"cautions": ["In this cell, some interpolated modes away from Γ are imaginary, and are left out.", "In this cell, halving or doubling the Gaussian changes the value at 300 K by 13%.", "In this cell, halving or doubling the Gaussian changes the value at 100 K by 15%."]}}, "dielectric_response": {"method": "Perturbation theory in r²SCAN+rVV10 by our DFT code, on one shifted k-point, with the ions' part from the harmonic modes at Γ. One soft mode can dominate that part in a cell.", "known_error": "These weren't checked against measurements, and defect levels in a quenched cell's gap can inflate them. In 99 chalcogenide cells the electronic constant was a median 6% above that of a method in VASP, and the static one 9%. In this cell, the program warned that the k-points may be too few for this response.", "electronic_dielectric_constant": 11.9, "static_dielectric_constant": 30.9, "mean_born_charges_e": {"As": -0.44, "Sb": 2.69, "Se": -2.3}}, "run_times": ["r²SCAN+rVV10 relaxation, perturbation theory with a field and Allen–Feldman sums in our DFT code (102 atoms): 1,151 s on 16 vCPUs (AMD EPYC)."]}